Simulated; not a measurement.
{"formula": "Sr2V3O9", "space_group": "Cc", "property": "electronic permittivity and Born charges", "method": {"name": "HSE06 perturbation theory, with the ions held, on the structure from r²SCAN+U (U = 1 eV on V), in its magnetic order and averaged over that order's domains", "program": "dft", "known_error": "In our tests of HSE06 on 15 magnetic insulators, beside four in which it gave no value or didn't finish, the electronic permittivity was typically 6% from the measured one, and no crystal's mean error was much over 10%, except in two compounds of Eu, whose values were 20 and 51% too high."}, "notes": ["The indices and the reflectance, at normal incidence, hold well below the gap and above the vibrations, and the polarisability is by Clausius and Mossotti's relation. A single permittivity is a mean over directions, and the single index and the reflectance follow from the mean electronic permittivity. The principal indices are listed lowest first, and the birefringence is their spread.", "Tensors have x along a and y in the plane of a and b, and a Born tensor is that of the atom at its site's listed position, with a row for each direction of the field. An element's sites are numbered in the structure's order.", "The structure's stability wasn't tested in HSE06.", "The remaining notes are on the crystal's structure and ground state.", "r²SCAN+U can choose the wrong magnetic order, or give one to a crystal that really has none.", "A U can give moments to a compound with one d electron that really has none, as it does the metal SrVO₃, and VO₂, whose ions really pair."], "values": {"electronic_permittivity": 3.86, "refractive_index": 1.96, "principal_refractive_indices": [1.936, 1.978, 1.978], "birefringence": 0.043, "reflectance_below_the_gap": 0.106, "electronic_polarisability_Å3_per_formula_unit": 21.6, "electronic_permittivity_tensor": [[3.91, 0, -0.02], [0, 3.91, 0], [-0.02, 0, 3.75]], "born_charges_e": [{"site": "Sr1", "mean": 2.89, "tensor": [[3.0, 0.13, 0.14], [0.01, 3.14, 0], [-0.27, 0.15, 2.54]]}, {"site": "Sr2", "mean": 2.62, "tensor": [[2.3, 0, -0.13], [0, 2.74, 0], [0.05, -0.02, 2.82]]}, {"site": "V1", "mean": 3.93, "tensor": [[3.62, 0.02, 0.28], [-0.02, 4.34, -0.05], [0.28, 0.02, 3.83]]}, {"site": "V2", "mean": 3.97, "tensor": [[4.35, -0.1, -0.12], [-0.07, 4.0, -0.01], [-0.95, -0.11, 3.57]]}, {"site": "V3", "mean": 4.93, "tensor": [[5.28, 0.22, -0.23], [0.04, 4.51, -0.74], [0.84, -0.6, 5.01]]}, {"site": "O1", "mean": -2.21, "tensor": [[-2.1, -0.3, -1.4], [-0.18, -1.47, -0.16], [-1.37, -0.3, -3.04]]}, {"site": "O2", "mean": -1.89, "tensor": [[-1.23, 0.08, -0.21], [-0.05, -1.87, 1.21], [-0.01, 1.05, -2.58]]}, {"site": "O3", "mean": -2.21, "tensor": [[-1.28, 0.66, -0.22], [0.61, -2.98, 1.12], [-0.28, 1.07, -2.38]]}, {"site": "O4", "mean": -1.83, "tensor": [[-2.37, -1.05, 0.19], [-1.17, -2.09, 0.14], [0.01, 0.03, -1.01]]}, {"site": "O5", "mean": -2.14, "tensor": [[-3.14, -1.33, 1.02], [-1.13, -1.73, 0.51], [1.1, 0.61, -1.55]]}, {"site": "O6", "mean": -2.19, "tensor": [[-3.42, -1.51, 0.96], [-1.36, -1.89, 0.51], [0.99, 0.57, -1.25]]}, {"site": "O7", "mean": -1.78, "tensor": [[-2.33, -1.0, 0.21], [-1.15, -2.01, 0.15], [0.09, 0.07, -1.0]]}, {"site": "O8", "mean": -2.23, "tensor": [[-1.41, 0.79, -0.34], [0.69, -2.74, 1.28], [-0.4, 1.28, -2.53]]}, {"site": "O9", "mean": -1.88, "tensor": [[-1.27, 0.08, -0.16], [-0.03, -1.92, 1.21], [-0.08, 1.02, -2.44]]}]}, "structure": {"cell": {"a": 7.555, "b": 16.254, "c": 6.96, "beta": 119.86}, "sites": [["Sr", "4a", 0, 0.0483, 0], ["Sr", "4a", 0.0033, 0.3745, 0.5007], ["V", "4a", 0.0016, 0.4211, 0.0008], ["V", "4a", 0.0024, 0.1602, 0.5028], ["V", "4a", 0.22, 0.2448, 0.2195], ["O", "4a", 0.0023, 0.2126, 0.0093], ["O", "4a", 0.1161, 0.0988, 0.7289], ["O", "4a", 0.1435, 0.3601, 0.2379], ["O", "4a", 0.1646, 0.4821, 0.9722], ["O", "4a", 0.1702, 0.2236, 0.4726], ["O", "4a", 0.3343, 0.2746, 0.0279], ["O", "4a", 0.3381, 0.0193, 0.5319], ["O", "4a", 0.3618, 0.1388, 0.2616], ["O", "4a", 0.3885, 0.4025, 0.7794]], "relaxed_in": "r²SCAN+U (U = 1 eV on V)", "starting_structure": "a calculated one from the Materials Project"}, "ground_state": {"method": "r²SCAN+U", "program": "dft", "energy_above_hull_meV_per_atom": 0, "magnetic_order": "antiferromagnetic"}, "run_times": {"this_property": ["HSE06 single point (56 atoms, 8 k-points, spin-polarised): 44 min on 16 vCPUs (AMD EPYC).", "HSE06 DFPT permittivity and Born charges with their ground state (56 atoms, 8 k-points, further k-points of its own for the field's response, spin-polarised): 21 min on 32 vCPUs (AMD EPYC).", "Together these used 23 vCPU-hours."]}}